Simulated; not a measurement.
{"formula": "Tl2(OH)Br", "space_group": "P2_1/m", "property": "Bader charges", "method": {"name": "r²SCAN+rVV10, with Bader's analysis of the density", "program": "our DFT code", "known_error": "In our tests on over 100 crystals, our DFT code's and VASP's mean charges of an element differed by 0.01 e in the median, and by about 0.3 e at most, in perchlorates, where our DFT code's match a calculation with all the electrons."}, "notes": ["A Bader charge is not an oxidation state: in a salt it's usually smaller, and in an alloy it also counts how the atoms share the space.", "Our own script averages the atoms' charges, and gives any maximum of the density on a bond between two like atoms of a non-metal or metalloid to those atoms.", "The values leave out spin–orbit coupling.", "The remaining notes are on the crystal's structure and ground state.", "The gap in r²SCAN+rVV10 is typically 20 to 30% too narrow, by our tests.", "With spin–orbit coupling a gap in r²SCAN+rVV10 is usually too narrow, so it needn't be nearer the real one than the gap without."], "values": {"mean_charges_e": {"Tl": 0.67, "O": -1.23, "H": 0.54, "Br": -0.66}, "mean_basin_volumes_Å3": {"Tl": 28.9, "O": 15.0, "H": 2.7, "Br": 35.4}}, "structure": {"cell": {"a": 6.592, "b": 4.057, "c": 8.621, "beta": 105.8}, "sites": [["Tl", "2e", 0.1986, 0.25, 0.3394], ["Tl", "2e", 0.7242, 0.25, 0.9728], ["O", "2e", 0.0742, 0.25, 0.883], ["H", "2e", 0.1327, 0.25, 0.7913], ["Br", "2e", 0.7202, 0.25, 0.3701]], "relaxed_in": "r²SCAN+rVV10", "starting_structure": "a calculated one, made by putting other elements into a structure from the Materials Project or the Crystallography Open Database and relaxing it with the learned potential PET-OMat"}, "ground_state": {"method": "r²SCAN+rVV10", "program": "our DFT code", "energy_above_hull_meV_per_atom": 18, "magnetic_order": "none"}, "notes_on_the_results": {"notes": ["The remaining notes are on the crystal's structure and ground state.", "The crystal's strongest bonds, judged by their lengths, formed chains before its relaxation, and now form a three-dimensional network."]}, "run_times": {"this_property": ["Our DFT code, r²SCAN+rVV10 single point with Bader charges (10 atoms, 180 k-points): 7 s on 16 vCPUs (Intel Xeon)."]}}